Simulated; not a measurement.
{"formula": "TiSe2", "space_group": "P-3m1", "property": "the electronic and static permittivities, Born charges and optical vibrations at Γ", "method": {"name": "the dielectric response, starting from the crystal as relaxed in r²SCANh", "program": "our DFT code", "in_general": "Perturbation theory gives the electronic permittivity and, except in most magnets, the Born charges. Where it can't take the ground state's functional, another stands in. Harmonic vibrations give the ions' part. Against measurements, r²SCAN's electronic permittivity was typically 5% off (HSE06's 2%), at worst 31% high or 66% low, and the top frequency 3%. Across 120 crystals, r²SCAN's static permittivity was typically 4% off below 20, and 21% above. Our DFT code gives the electrons' response and force constants. A repeat uses VASP. Our own scripts take slopes where runs give only forces or Berry phases, impose symmetry and sum rules, find the modes, and apply Gonze and Lee's formulas."}, "values": {"electronic_permittivity": null, "static_permittivity": null, "refractive_index": null, "birefringence": null, "lowest_optical_vibration_at_Γ_in_cm⁻¹": null, "highest_vibration_at_Γ_without_the_longitudinal_shift_in_cm⁻¹": null, "highest_vibration_at_Γ_with_the_longitudinal_shift_in_cm⁻¹": null}, "structure": {"cell": {"a": 3.567, "c": 6.323}, "sites": [["Ti", "1a", 0, 0, 0], ["Se", "2d", "1/3", "2/3", 0.2381]], "relaxed_in": "r²SCANh", "starting_structure": "a measured one from the Crystallography Open Database"}, "notes_on_the_results": {"notes": ["Permittivity: no result. This run in r²SCANh, on its own k-mesh, didn't regain the gap that the ground state's run has."]}, "run_times": {"this_calculation": ["Our DFT code, r²SCANh single point (3 atoms, 144 k-points): 17 s on 16 vCPUs (Intel Xeon)."]}}